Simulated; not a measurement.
{"formula": "Fe4(PO4)3", "space_group": "C2/c", "property": "refractive index and optical absorption", "method": {"name": "r²SCAN+U by independent particles, moved to HSE06's gap, without excitons, local fields, phonons or spin–orbit coupling", "program": "dft", "known_error": "We have no test on magnets, and in our tests on 54 other crystals with direct gaps over 1.2 eV, it missed the refractive index measured below the gap by 3% on average."}, "notes": ["HSE06 can hold up moments and open a false gap in a compound that is really a metal, as many with one d electron or a mixed valence are.", "The onsets share the error of HSE06's gap. In our tests on 44 magnetic insulators of 3d metals, HSE06 missed the measured gap, mostly an edge of absorption, by 0.7 eV on average, and was usually too wide.", "The remaining notes are on the crystal's structure and ground state.", "In our tests on oxides, the gap in r²SCAN with a U missed measured ones by 0.5 eV on average, and was about as often too wide as too narrow.", "r²SCAN+U can choose the wrong magnetic order, or give one to a crystal that really has none."], "caution": "Some of these results are doubtful; see the notes after them.", "values": {"refractive_index_at_long_wavelengths": 2.13, "electronic_permittivity": 4.61, "refractive_index_at_589_nm": 1.7, "refractive_index_at_589_nm_by_polarisation": {"along b": 1.66, "at 24° from c": 1.67, "at 49° from a": 1.78}, "birefringence_at_long_wavelengths": 0.663, "birefringence_at_589_nm": 0.12, "abbe_number": null, "onset_of_direct_absorption_at_1_per_μm_eV": 0.94, "onset_above_band_gap_eV": 0.02, "onset_of_direct_absorption_at_10_per_μm_eV": 0.94, "direct_absorption_at_589_nm_per_μm": 0.052, "efficiency_of_an_ideal_solar_cell_0.5_μm_thick_by_direct_absorption_percent": 8.0}, "structure": {"cell": {"a": 12.143, "b": 12.539, "c": 6.526, "beta": 114.83}, "sites": [["Fe", "4e", 0, 0.0039, 0.25], ["Fe", "4e", 0, 0.2593, 0.25], ["Fe", "8f", 0.2165, 0.3434, 0.1176], ["P", "4e", 0, 0.7872, 0.25], ["P", "8f", 0.2386, 0.3887, 0.6258], ["O", "8f", 0.0435, 0.2811, 0.9633], ["O", "8f", 0.0984, 0.1318, 0.7539], ["O", "8f", 0.1238, 0.1142, 0.3242], ["O", "8f", 0.1661, 0.3368, 0.3927], ["O", "8f", 0.1983, 0.5015, 0.6336], ["O", "8f", 0.2228, 0.3186, 0.8076]], "relaxed_in": "r²SCAN+U (U = 2.5 eV on Fe)", "starting_structure": "a calculated one from the Materials Project"}, "ground_state": {"method": "r²SCAN+U", "program": "dft", "energy_above_hull_meV_per_atom": 19, "magnetic_order": "antiferromagnetic"}, "notes_on_the_results": {"notes": ["Every transition is moved up by 0.51 eV, which makes the least direct gap 0.94 eV, as in HSE06. The band gap in HSE06 is 0.92 eV, and without phonons nothing is absorbed between the two.", "The transition across r²SCAN+U's least direct gap is weak: its Kane energy 2|p|²/m is 0.06 eV, as a mean over polarisations. Several states lie at each end, and the Kane energy is summed over those at one end. No transition at that point up to 3.0 eV higher has a mean Kane energy of 1 eV. But absorption is strong just above that gap, so the transition across the least direct gap doesn't describe the edge.", "Some polarisation reaches 1 per μm at 0.94 eV, but from 1.42 to 2.51 eV none does, and only at 3.09 eV do they all. The first polarisation lies along b and the last at 51° from c, 90° apart. In between, the strongest absorption falls back to 0.00 per μm, at 1.14 eV.", "Up to 8 eV, the mean ε₂, smoothed by 0.1 eV, has peaks of 8.6 at 1.0 eV, 0.30 at 3.2 eV and 2.3 at 6.1 eV.", "Light of 589 nm lies above the direct gap, so the index there is the real part of a complex one, which we haven't tested and which can change fast with the wavelength. The mean index rises by 0.1306 from 656 to 486 nm, for an Abbe number of 5.4, which doesn't count, since the crystal absorbs at or near those wavelengths.", "The mean indices, the absorption, its onsets and the efficiency are from n and k averaged over the three principal polarisations, whose permittivities are the eigenvalues of the complex tensor. The electronic permittivity is the mean of those eigenvalues in the static limit, and so needn't be the mean index squared. At 589 nm the three polarisations have indices of 1.66, 1.67 and 1.78, and coefficients 4πk/λ of 0.07, 0.02 and 0.06 per μm. The onsets that are given for single polarisations are for linear ones, which needn't be these. Where the polarisations differ much, a real film or powder can be far from their mean, depending on its grains' size and orientation.", "Sunlight (AM1.5G) offers 52.1 mA/cm² above the band gap of 0.92 eV, of which a film 500 nm thick on a mirror, with no reflection at its front, absorbs 14.6. With only the radiative loss of a perfect absorber with that gap, a film's efficiency would be 8.0%. That is as uncertain as the absorption near the edge.", "At photon energies where a polarisation has a negative ε₁ and an ε₂ under 0.05, it reflects light and hardly absorbs it, so its k counts as zero in the absorption, the onsets and the efficiency. That holds for a uniform film, and for these smeared lines, which have no far tails. Lines with tails could absorb much of that light, and so could a film of very fine grains, unless all three ε₁ are negative. Counting that k would raise the efficiency from 8.0 to 13.0%. Part of the solar current comes from photon energies at which a polarisation has a negative ε₁, and a flat face would reflect over 90% of its light. Leaving those k out would lower the efficiency from 8.0 to 7.1%.", "The shift exceeds the gap that it corrects, so the strength of the absorption near the edge is uncertain. Where that absorption is strong, the index is uncertain too, even at long wavelengths. In a magnet one shift for all transitions is crude, and those within an ion's own shell, which colour many such crystals, are missing."]}, "run_times": {"this_property": ["HSE06 single point with band energies, 2 runs (76 atoms, 4 k-points, bands at 6 k-points, spin-polarised): 2.7 to 3.0 min each on 32 vCPUs (Intel Xeon).", "PBEsol+U single point, 2 runs (76 atoms, 4 k-points, spin-polarised): 29 to 30 s each on 4 vCPUs (Intel Xeon).", "PBEsol+U search for the lowest filling of the orbitals (76 atoms, 4 k-points, spin-polarised, light settings): 2.7 min on 16 vCPUs (AMD EPYC).", "r²SCAN+U single point with independent-particle optics (76 atoms, 112 k-points, 56-point k-mesh for the optics, 585 bands, k·p interpolation between the k-points, spin-polarised): 8.0 min on 16 vCPUs (AMD EPYC).", "r²SCAN+U single point with independent-particle optics (76 atoms, 112 k-points, 1 k-point for the optics, 165 empty bands, spin-polarised): 7.9 min on 32 vCPUs (Intel Xeon).", "Together these used 10 vCPU-hours."]}}